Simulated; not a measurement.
{"formula": "Ag3PdF6", "space_group": "Fmmm", "property": "phonon spectrum", "method": {"name": "harmonic phonons by finite displacements in r²SCAN", "program": "Our DFT code for the forces and phonopy 4.13 for the interpolation, with our own scripts for the force constants and sums", "known_error": "In our tests of r²SCAN, 11 of 136 crystals with a measured structure had an imaginary mode, and in 7 crystals whose lowest mode was at 20i to 73i cm⁻¹, VASP's lay within 9 cm⁻¹ of it."}, "notes": ["The force constants are from frozen waves at 5 distinct wavevectors, on a superlattice that is at least 10 Å across.", "The LO–TO splitting is from Born charges and ε∞ found by perturbation theory in our DFT code with PBEsol+U, on the crystal as relaxed in PBEsol+U, with a U of 3.5 eV on Pd, so the longitudinal modes and the highest frequency are less sure than the rest.", "The optical frequencies at Γ are without the shift of the longitudinal modes.", "The zone's boundary is listed only where a wave doubles the cell.", "The dispersion's lines are in the reciprocal axes of the conventional cell, and run from Γ up to the wave that doubles the primitive cell. A point with * is interpolated, which is least sure for the lowest branches, and can make a real mode imaginary. At ζ = 0 the longitudinal modes have their shift for that direction.", "A negative frequency is an imaginary one.", "Wavevectors q are in the reciprocal axes of the conventional cell.", "The remaining notes are on the crystal's structure and ground state.", "r²SCAN can choose the wrong magnetic order, or give one to a crystal that really has none."], "caution": "Some of these results are doubtful; see the notes after them.", "values": {"has_imaginary_modes": true, "most_imaginary_frequency_cm-1": -144, "most_imaginary_at": "q = (0, 0, 1)", "highest_frequency_cm-1": 612, "optical_frequencies_at_gamma_cm-1": [-98, -76, -49, -31, 46, 48, 78, 85, 96, 113, 117, 127, 184, 204, 206, 208, 219, 221, 224, 240, 265, 292, 375, 380, 435, 497, 607], "highest_longitudinal_frequency_at_gamma_cm-1": 612, "frequencies_at_zone_boundary_cm-1": {"q = (0, 0, 1)": [-144, -70, -42, -25, -5, 33, 42, 50, 71, 75, 82, 96, 99, 108, 135, 144, 202, 202, 212, 219, 222, 225, 241, 246, 258, 390, 440, 461, 496, 607], "q = (1, 0, 0)": [-117, -79, -20, -11, 24, 31, 32, 44, 65, 67, 72, 88, 105, 113, 129, 133, 187, 206, 209, 211, 222, 228, 257, 259, 263, 386, 441, 445, 498, 609], "q = (0, 1, 0)": [-95, -72, -59, -23, 33, 40, 44, 53, 54, 62, 66, 69, 119, 121, 131, 177, 197, 211, 214, 226, 230, 233, 240, 294, 300, 374, 381, 438, 499, 610], "q = (1/2, 1/2, 1/2)": [-79, -40, 21, 22, 40, 43, 57, 61, 69, 90, 105, 110, 111, 134, 159, 168, 173, 186, 190, 196, 210, 236, 241, 260, 264, 378, 413, 446, 535, 585]}, "dispersion_cm-1": {"(ζ, 0, 0)": {"ζ = 0": [-98, -76, -49, -31, 0, 0, 0, 48, 54, 78, 85, 96, 113, 124, 127, 184, 205, 206, 208, 219, 221, 235, 240, 265, 292, 380, 412, 435, 497, 607], "ζ = 1/2*": [-82, -36, -20, 16, 27, 30, 32, 69, 71, 94, 94, 99, 100, 114, 134, 168, 192, 198, 208, 219, 221, 244, 245, 249, 261, 397, 422, 446, 502, 608], "ζ = 1": [-117, -79, -20, -11, 24, 31, 32, 44, 65, 67, 72, 88, 105, 113, 129, 133, 187, 206, 209, 211, 222, 228, 257, 259, 263, 386, 441, 445, 498, 609]}, "(0, ζ, 0)": {"ζ = 0": [-98, -76, -49, -31, 0, 0, 0, 46, 48, 78, 85, 98, 113, 117, 127, 184, 204, 206, 208, 219, 221, 224, 240, 273, 292, 375, 380, 435, 497, 612], "ζ = 1/2*": [-93, -72, -50, -32, -22, -19, 41, 44, 67, 68, 97, 100, 109, 160, 160, 163, 167, 179, 209, 218, 224, 229, 236, 272, 295, 377, 378, 432, 534, 585], "ζ = 1": [-95, -72, -59, -23, 33, 40, 44, 53, 54, 62, 66, 69, 119, 121, 131, 177, 197, 211, 214, 226, 230, 233, 240, 294, 300, 374, 381, 438, 499, 610]}, "(0, 0, ζ)": {"ζ = 0": [-98, -76, -49, -31, 0, 0, 0, 46, 58, 85, 96, 104, 113, 117, 127, 191, 204, 206, 208, 219, 224, 231, 240, 265, 292, 375, 418, 435, 497, 607], "ζ = 1/2*": [-89, -86, -34, -26, -19, 3, 39, 49, 60, 80, 85, 102, 104, 125, 133, 160, 198, 204, 205, 213, 221, 228, 241, 258, 265, 401, 418, 452, 496, 607], "ζ = 1": [-144, -70, -42, -25, -5, 33, 42, 50, 71, 75, 82, 96, 99, 108, 135, 144, 202, 202, 212, 219, 222, 225, 241, 246, 258, 390, 440, 461, 496, 607]}}, "density_of_states": {"bin_width_cm-1": 40, "percent_of_modes": [8, 14, 10, 7, 9, 14, 8, 1, 0, 4, 4, 3, 2, 1, 2, 2], "percent_imaginary": 11.7}, "mean_frequency_cm-1": null, "zero_point_energy_meV_per_atom": null, "vibrational_entropy_J_per_K_mol_atoms": null, "isochoric_heat_capacity_J_per_K_mol_atoms": null}, "structure": {"cell": {"a": 6.893, "b": 8.18, "c": 10.862}, "sites": [["Ag", "4a", 0, 0, 0], ["Ag", "8f", 0.25, 0.25, 0.25], ["Pd", "4b", 0, 0, 0.5], ["F", "8h", 0, 0.263, 0], ["F", "16n", 0.2181, 0, 0.3655]], "relaxed_in": "r²SCAN", "starting_structure": "a calculated one from the Alexandria database"}, "ground_state": {"method": "r²SCAN", "program": "our DFT code", "energy_above_hull_meV_per_atom": 66, "magnetic_order": "antiferromagnetic"}, "notes_on_the_results": {"notes": ["There are imaginary modes at 5 of the 5 wavevectors that were calculated. The lowest calculated mode is 144i cm⁻¹ at the zone-boundary point q = (0, 0, 1). It has 100% of its kinetic energy on F. F moves furthest. So the crystal would distort at 0 K, unless zero-point motion prevents it. Heat can make such a structure stable, which harmonic phonons can't show.", "The sums over the modes don't count as values, since they need every mode to be real. With every imaginary mode, which is 11.7% of all, taken as a real one of the same size, the sums over the zone give a mean frequency of 187 cm⁻¹, a zero-point energy of 34.7 meV per atom, and at 298 K an entropy of 38.3 and a heat capacity of 22.6 J/(K·mol of atoms). The lowest gap in the spectrum runs from 300 to 372 cm⁻¹.", "The forces are those of its calculated antiferromagnetic order at 0 K.", "The remaining notes are on the crystal's structure and ground state.", "Another structure of this formula, one from Alexandria in space group P2_1/c, lies 59 meV per atom below the crystal.", "Without a U, the gap in r²SCAN of a compound with moments on an open d shell can be several times too narrow."]}, "run_times": {"this_property": ["Our DFT code, r²SCAN single point, 47 runs (spin-polarised): from 44 s (20 atoms, 180 k-points) to 7.5 min (40 atoms, 90 k-points) on 16 vCPUs, summing to 2.5 h.", "Our DFT code, PBEsol+U single point, 4 runs (20 atoms, spin-polarised): from 18 s (3×3×3 k-mesh, light settings) to 37 s (36 k-points) on 4 vCPUs (Intel Xeon), summing to 1.7 min.", "Our DFT code, PBEsol+U single point, 2 runs (20 atoms, spin-polarised): 20 s (192 k-points) and 25 s (144 k-points) on 16 vCPUs (Intel Xeon).", "Our DFT code, PBEsol+U search for the lowest filling of the orbitals, 2 runs (20 atoms, 3×3×3 k-mesh, spin-polarised, light settings): 16 to 22 s each on 4 vCPUs (Intel Xeon).", "Our DFT code, PBEsol+U relaxation (20 atoms, 72 k-points, spin-polarised, 6 steps): 15 s on 16 vCPUs (Intel Xeon).", "Our DFT code, PBEsol+U single point with band energies, 2 runs (20 atoms, 144 k-points, spin-polarised): 21 s (bands at 86 k-points) and 30 s (bands at 23 k-points) on 16 vCPUs (Intel Xeon).", "Our DFT code, PBEsol+U DFPT permittivity and Born charges with their ground state (20 atoms, 144 k-points, 240-point k-mesh for the density and further k-points of its own for the field's response, spin-polarised): 2.2 min on 32 vCPUs (AMD EPYC).", "phonopy, phonon spectrum and thermal properties from given force constants (10 atoms): 3 s on 4 vCPUs (AMD EPYC).", "phonopy, phonon density of states from given force constants (10 atoms): 2 s on 4 vCPUs (AMD EPYC).", "phonopy, phonon dispersion from given force constants (10 atoms): 2 s on 4 vCPUs (AMD EPYC).", "Together these used 42 vCPU-hours."]}}